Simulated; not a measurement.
{"formula": "MgCdSeS", "space_group": "P3m1", "property": "infrared spectrum", "method": {"name": "r²SCAN+rVV10, from the harmonic vibrations at Γ and the Born charges, with the response to a field in r²SCAN", "program": "dft", "known_error": "In our tests of r²SCAN on 200 measured infrared and Raman lines of 41 crystals, half of the frequencies were within 1.6% and nine in ten within 7%, soft ones worst, but no intensity was compared with a measurement."}, "notes": ["By symmetry, the optical modes are 3A1 + 3E, seen in both Raman and infrared spectra.", "Only a few kinds of bond are examined in naming a mode's motion, so it may also stretch others.", "The lines are at their harmonic, transverse frequencies. Stability away from Γ wasn't calculated. Intensities are areas, averaged over directions and for a mole of the formula as it's written. A relative one has the largest as 100. Brackets give the direction of the field that is absorbed. Only the main shares of the kinetic energy are given.", "The remaining notes are on the crystal's structure and ground state.", "The gap in r²SCAN+rVV10 is typically 20 to 30% too narrow, by our tests."], "values": {"infrared_active_lines": 6, "strongest_line_cm-1": 315, "its_intensity_km_per_mol": 504, "total_intensity_km_per_mol": 1111, "highest_polar_longitudinal_frequency_cm-1": 357, "lines": [{"frequency_cm-1": 56, "symmetry": "E (⊥ c)", "relative_intensity": 0, "raman_active": true, "kinetic_energy": "S 42%, Mg 34%, Cd 17%"}, {"frequency_cm-1": 161, "symmetry": "A1 (∥ c)", "relative_intensity": 6, "raman_active": true, "kinetic_energy": "Se 49%, Cd 46%"}, {"frequency_cm-1": 179, "symmetry": "E (⊥ c)", "relative_intensity": 36, "raman_active": true, "kinetic_energy": "Se 62%, Cd 38%"}, {"frequency_cm-1": 263, "symmetry": "A1 (∥ c)", "relative_intensity": 4, "raman_active": true, "kinetic_energy": "S 69%", "motion": "stretches Cd–S"}, {"frequency_cm-1": 275, "symmetry": "A1 (∥ c)", "relative_intensity": 74, "raman_active": true, "kinetic_energy": "Mg 76%, S 18%"}, {"frequency_cm-1": 315, "symmetry": "E (⊥ c)", "relative_intensity": 100, "raman_active": true, "kinetic_energy": "Mg 56%, S 44%", "motion": "stretches Mg–S"}]}, "structure": {"cell": {"a": 4.158, "c": 6.79}, "sites": [["Mg", "1a", 0, 0, 0], ["Cd", "1b", "1/3", "2/3", 0.4708], ["Se", "1a", 0, 0, 0.6208], ["S", "1b", "1/3", "2/3", 0.0972]], "relaxed_in": "r²SCAN+rVV10", "starting_structure": "a calculated one from the Open Quantum Materials Database"}, "ground_state": {"method": "r²SCAN+rVV10", "program": "dft", "energy_above_hull_meV_per_atom": 64, "magnetic_order": "none"}, "notes_on_the_results": {"notes": ["The Born charges, as means over directions and each element's atoms, are 1.98 for Mg, 2.06 for Cd, −2.03 for Se and −2.01 for S."]}, "run_times": {"this_property": ["r²SCAN+rVV10 finite-difference Γ-point phonons with their ground state (4 atoms, 196 k-points): 20 s on 16 vCPUs (AMD EPYC).", "r²SCAN DFPT permittivity and Born charges with their ground state (4 atoms, 196 k-points, further k-points of its own for the field's response): 44 s on 4 vCPUs (Intel Xeon 6975P-C).", "Together these used 8.3 vCPU-minutes."]}}